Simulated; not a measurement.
{"formula": "In2CrCl2F2", "space_group": "P-1", "property": "altermagnetism and spin splitting", "method": {"name": "r²SCAN+U+rVV10 (U = 1 eV on Cr)", "program": "dft", "known_error": "Its classing of a given order agreed with a second analysis for all 137 antiferromagnets in our tests, so it is as sure as the calculated order and structure."}, "notes": ["The remaining notes are on the crystal's structure and ground state.", "In our tests on five chlorides and bromides, the gap in r²SCAN with a U was up to 1.5 eV too narrow. We have tested no fluoride, whose gap may be several eV too narrow.", "r²SCAN+U+rVV10 can choose the wrong magnetic order, or give one to a crystal that really has none."], "structure": {"cell": {"a": 3.7, "b": 6.309, "c": 7.064, "alpha": 99.69, "beta": 102.98, "gamma": 106.65}, "sites": [["In", "2i", 0.4392, 0.6165, 0.2818], ["Cr", "1a", 0, 0, 0], ["Cl", "2i", 0.2754, 0.8804, 0.7324], ["F", "2i", 0.1307, 0.3087, 0.952]], "relaxed_in": "r²SCAN+U+rVV10 (U = 1 eV on Cr)", "starting_structure": "a calculated one from the Alexandria database"}, "values": {"is_altermagnet": false, "largest_spin_moment_within_a_sphere_μB": 3.06}, "ground_state": {"method": "r²SCAN+U+rVV10", "program": "dft", "energy_above_hull_meV_per_atom": 48, "magnetic_order": "antiferromagnetic"}, "notes_on_the_results": {"notes": ["In the calculated order, spins are opposed in all of the Cr–Cr pairs at 3.70 Å. The real crystal's pattern can be another.", "It isn't an altermagnet, since a translation takes one spin's atoms to the other's, which makes the two spins' bands the same at every k-point. None of the orders that were searched is one."]}}